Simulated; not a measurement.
{"formula": "Ti5N3H2", "space_group": "R-3m", "property": "electric field gradients and quadrupole couplings", "method": {"name": "r²SCAN", "program": "dft", "known_error": "In our tests on 74 crystals, 83 quadrupole couplings of various elements lay typically 10% from the measured ones, and within 25% four times in five, though small ones can be far off."}, "notes": ["The gradients are for atoms at rest. Vzz is the tensor's principal value of largest size. A coupling is the size of eQVzz/h, for the isotope's tabulated quadrupole moment Q (Stone, IAEA, INDC(NDS)-0833, 2021). A site's number counts its element's sites in the structure's order.", "Our tests had no ²H, and no ¹⁴N in a molecule. Where water or a CH₃, NH₃ or NH₄ group turns, a measured coupling is an average, and can be far smaller."], "caution": "Some of these results are doubtful; see the notes after them.", "values": {"sites": {"Ti1": {"Vzz_1e21_V_per_m2": -0.04, "asymmetry": 0.0, "isotope": "49Ti", "quadrupole_coupling_size_MHz": 0.266, "highest_NQR_line_MHz": 0.057}, "Ti2": {"Vzz_1e21_V_per_m2": -1.54, "asymmetry": 0.0, "isotope": "49Ti", "quadrupole_coupling_size_MHz": 9.23, "highest_NQR_line_MHz": 1.98}, "Ti3": {"Vzz_1e21_V_per_m2": -1.35, "asymmetry": 0.0, "isotope": "49Ti", "quadrupole_coupling_size_MHz": 8.05, "highest_NQR_line_MHz": 1.73}, "N1": {"Vzz_1e21_V_per_m2": 0.58, "asymmetry": 0.0, "Vzz_axis": "along c", "isotope": "14N", "quadrupole_coupling_size_MHz": 0.289, "highest_NQR_line_MHz": 0.216}, "N2": {"Vzz_1e21_V_per_m2": 0.31, "asymmetry": 0.0, "Vzz_axis": "along c", "isotope": "14N", "quadrupole_coupling_size_MHz": 0.152, "highest_NQR_line_MHz": 0.114}, "H": {"Vzz_1e21_V_per_m2": 0.18, "asymmetry": 0.0, "isotope": "2H", "quadrupole_coupling_size_MHz": 0.012, "highest_NQR_line_MHz": 0.009}}}, "structure": {"cell": {"a": 2.989, "c": 36.348}, "sites": [["Ti", "3a", 0, 0, 0], ["Ti", "6c", 0, 0, 0.1983], ["Ti", "6c", 0, 0, 0.3986], ["N", "3b", 0, 0, 0.5], ["N", "6c", 0, 0, 0.2995], ["H", "6c", 0, 0, 0.0997]], "relaxed_in": "r²SCAN", "starting_structure": "a calculated one, made by putting other elements into a structure from the Materials Project or the Crystallography Open Database and relaxing it with the learned potential PET-OMat"}, "ground_state": {"method": "r²SCAN", "program": "dft", "energy_above_hull_meV_per_atom": 59, "magnetic_order": "none"}, "notes_on_the_results": {"notes": ["By Löwdin's projections, N1's p orbital along the axis of Vzz holds 1.40 electrons, and the two across it 1.43 each on average; N2's p orbital along the axis of Vzz holds 1.42 electrons, and the two across it 1.43 each on average. These counts move charge from anions to cations, so they compare only between sites with like neighbours, and to about 0.03 electron. In our tests an imbalance of under 0.2 electron followed the gradient poorly.", "At Ti1, Ti2, Ti3 and H, a coarser mesh of k-points may change the gradient by up to a quarter, or by 0.04 × 10²¹ V/m² where it is small."]}, "run_times": {"this_property": ["r²SCAN single point with electric field gradients, 2 runs (10 atoms): 13 s (2,312 k-points) and 14 s (5,292 k-points) on 16 vCPUs (Intel Xeon).", "r²SCAN single point (10 atoms, 1,323 k-points): 23 s on 4 vCPUs (Intel Xeon).", "Together these used 8.7 vCPU-minutes."]}}